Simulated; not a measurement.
{"formula": "DyMg2Cu9", "space_group": "P6_3/mmc", "property": "Bader charges", "method": {"name": "r²SCAN, with Bader's analysis of the density", "program": "our DFT code", "known_error": "In our tests on ten compounds of lanthanides with 4f in the core, our DFT code's charge on the lanthanide was 0.03 to 0.08 e higher than VASP's, and no other element's differed by more."}, "notes": ["Sites are numbered by element in the order of the structure's list, and are given only where an element's atoms differ by 0.05 e or more.", "A Bader charge is not an oxidation state: in a salt it's usually smaller, and in an alloy it also counts how the atoms share the space.", "Our own script averages the atoms' charges, and gives any maximum of the density on a bond between two like atoms of a non-metal or metalloid to those atoms.", "Electrons between the atoms, as in an electride, count as an atom's unless the density has a maximum there.", "The remaining notes are on the crystal's structure and ground state.", "Dy is calculated as trivalent, with its 4f electrons held in the core, so their moment and levels are left out. Its PAW file is pslibrary's, regenerated with an added f projector that was set by agreement with VASP."], "values": {"mean_charges_e": {"Dy": 1.6, "Mg": 1.55, "Cu": -0.52}, "charges_of_unlike_sites_e": {"Cu1": -0.75, "Cu2": -0.34, "Cu3": -0.35, "Cu4": -0.54}, "mean_basin_volumes_Å3": {"Dy": 16.2, "Mg": 6.3, "Cu": 15.7}}, "structure": {"cell": {"a": 4.955, "c": 16.019}, "sites": [["Dy", "2c", "1/3", "2/3", 0.25], ["Mg", "4f", "1/3", "2/3", 0.0325], ["Cu", "2a", 0, 0, 0], ["Cu", "2b", 0, 0, 0.25], ["Cu", "2d", "1/3", "2/3", 0.75], ["Cu", "12k", 0.1678, 0.3356, 0.6235]], "relaxed_in": "r²SCAN", "starting_structure": "a calculated one from the Materials Project"}, "ground_state": {"method": "r²SCAN", "program": "our DFT code", "energy_above_hull_meV_per_atom": 0, "magnetic_order_without_4f_moments": "none"}, "run_times": {"this_property": ["Our DFT code, r²SCAN single point with Bader charges (24 atoms, 400 k-points): 48 s on 16 vCPUs (AMD EPYC)."]}}